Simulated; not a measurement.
{"series": "The hops that limit the travel of guests with a vacancy of Zn in zinc-blende ZnTe, at the charge -2", "what_changes": "the guest", "about": "These values are gathered from the members' own records, and the series may have further members that aren't given here. A pair of members is compared in the methods that have both. The methods disagree on it if two put it in opposite orders, each by more than any stated margin, and it's otherwise too close to tell if one is within that margin. Signs are counted likewise. A percentage is null where the mean size is within the margin. Agreement between methods doesn't show that they're right.", "quantities": [{"quantity": "the migration volume, in Å³", "methods_and_checks": ["Plane-wave PAW DFT, from supercells' stresses, with each method on its own lattice. This kind missed its check against measurements. The main methods missed five measured migration volumes, all small, by 93% of their mean size on average. Only one was in a host with a gap, germanium, where r²SCAN has the right sign but over twice the size. No saddle's anisotropy was checked. A migration volume can depend on the supercell's size, mostly in oxides and Ge. In r²SCAN a larger supercell changed 13 of 77 migration volumes by over 10% and 0.5 Å³, with a median of 19% among those. Ten of them were among the 32 in oxides, and two among the five in Ge."], "members": [{"member": "Be on a site of Zn paired with a vacancy of Zn", "note": "The atom that moves most is Be.", "r²SCAN": 7.2, "HSE06": 7.6, "PBEsol": 4.7}, {"member": "Ca on a site of Zn paired with a vacancy of Zn", "note": "The atom that moves most is Zn."}, {"member": "Cd on a site of Zn paired with a vacancy of Zn", "note": "The atom that moves most is Zn.", "r²SCAN": -0.7, "HSE06": -0.7, "DD-r²SCAN": -0.5}, {"member": "Mg on a site of Zn paired with a vacancy of Zn", "note": "The atom that moves most is Zn.", "r²SCAN": -3.7, "HSE06": -3.5, "PBEsol": -4.0}, {"member": "Ni on a site of Zn paired with a vacancy of Zn", "note": "The atom that moves most is Zn.", "r²SCAN": -2.1, "HSE06": -0.3, "PBEsol": -6.5}]}]}